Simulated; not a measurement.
{"subject": "A step of wet etching: the Si–N bond of Si(OH)₃–N(SiH₃)₂, attacked in water by OH⁻ with N(CH₃)₄⁺, with 3 further water molecules", "context": "The cluster is a free molecule that stands for one site of silicon nitride, with no lattice to hold it. The etchant is met in concentrated TMAH. Clusters and etchants are crossed systematically, so this needn't be a workable etch, and one step's rate isn't a film's etch rate.", "cluster_smiles": "O[Si:1](O)(O)[N:2]([SiH3])[SiH3]", "etchant_smiles": "[OH-:3].C[N+](C)(C)C", "numbered_atoms": "1 is the centre, 2 leaves it, and 3 or an atom like it attacks. Protons on N, O, S and halogens are free to move, so the names are of the starting forms.", "total_charge": 0, "method": {"search": "A learned potential (OrbMol-v2), with a correction for the solvent that we fitted to DFT, searched at random for the complexes, intermediates and saddles, with protons passing directly or by way of the other molecules. It kept only paths on which the named etchant breaks the named bond, though a water may bind the centre too, and which leave the cluster's other bonds whole. So an attack by another of the molecules, on another bond or on a capping group may be faster. Most of that search ran on a quicker network that we taught to copy the potential, which then refined the lowest. All structures are closed shells, so no path by way of radicals, or of the solid's own electrons and holes, was searched.", "structures_and_vibrations": "B3LYP-D4 in PySCF, in a C-PCM continuum of water with SMD's radii (but at least 2 Å for metals), then converged the lowest candidates, followed each saddle downhill to both its ends by relaxations in short steps, and gave the vibrations, by differences of its forces. Its basis is def2-SVP on H to F, and def2-TZVP on heavier atoms without the main groups' f functions, with diffuse functions on N, chalcogens and halogens. Every structure, vibration and energy here is from DFT or beyond. ", "energies": "Final energies are single points by PySCF, in the def2-TZVPD basis with density fitting, in SMD's continuum of water at 25 °C, with SMD18's radii for Br and I and at least 2 Å for each metal. Elements past Kr have def2's scalar-relativistic core potentials, and there is no other relativity, no spin–orbit coupling and no counterpoise correction. The second continuum is C-PCM, with 1.2 times the van der Waals radii (1.32 Å for H, and at least 2.4 Å for metals) and no surface tensions. The values in a vacuum are on the same structures. There most ions with two or more negative charges don't bind their last electrons, which only the basis holds in. CCSD(T) is a composite estimate of its basis limit in a vacuum, with ωB97M-V's solvation energy added: Hartree–Fock in quadruple zeta, MP2's correlation extrapolated from triple and quadruple zeta (both by PySCF), and Psi4's DLPNO-CCSD(T) less its local MP2 in triple zeta, with its normal cut-offs, but for a tight one on pairs and looser ones on triples. The bases are jun-cc-pV(n+d)Z for H, B to F and Al to Cl, cc-pwCVnZ for the d block, and aug-cc-pwCVnZ less its highest diffuse shell for the heavier p block, with core potentials from Cu on. The d block's outer cores and the heavier p block's d shells are correlated, and other cores are frozen. On 14 small reactions of ours, the local approximation was 0.014 eV (0.6% of their mean size) from canonical CCSD(T) on average, and at most 0.04 eV (3%), and bound every complex a little too weakly.", "charges_and_bond_orders": "Charges, Wiberg's bond orders (both in intrinsic atomic orbitals) and frontier levels are ωB97M-V's in SMD. Atoms are numbered by their lines in that point's own structure, and angles are in degrees.", "free_energies": "A free energy adds to each method's energy the zero-point and thermal terms of a rigid rotor and harmonic oscillator, with Grimme's free-rotor entropy for soft modes, at 1 mol/L. Each state is the lowest arrangement that was found for it, with no symmetry number or entropy of conformers, so values are for one bond. Changes of conformer and of hydrogen bonds, the moves of protons away from an intermediate's centre or within the reactants' and products' complexes, and a metal's uptake of water are all taken to be fast.", "barriers_and_rates": "The barrier is the largest rise in free energy along the path, from the separate reactants, their complex, or any intermediate that is reached before that rise's top. B3LYP-D4, with estimated thermal terms, judges which minima off the path are so reached. But where such a minimum seemed deep enough to raise the barrier, and its way in lay within about 30 kJ/mol of that top, ωB97M-V at 25 °C settles it for all methods. Every method's barrier is along the path that is lowest by ωB97M-V, which needn't be its own lowest. Rates are Eyring's, with no tunnelling or recrossing. The continuum is that of pure water at 25 °C at every temperature, which is a rough stand-in for a hot or concentrated bath, and its own entropy is counted in the energy. Bringing molecules together costs a gas's entropy here, so a barrier from the separate reactants probably grows too fast with temperature, by roughly 15 kJ/mol in 100 K, and these rates give no reliable activation energy."}, "known_errors": "These calculations missed their check against measurements, in every method. On 31 measured rates of molecules in water, ωB97M-V's barriers are 13 kJ/mol (17%) off on average, which is over a hundredfold in rate. It orders 49 of 53 clearly different pairs of molecules' rates rightly, but its differences are about as far off as the measured ones are large. Against 19 etch rates of Si, Ge and their compounds, each taken as one site's barrier, it's 27 kJ/mol (30%) off, and orders only 16 of 21 clear pairs rightly, so it doesn't predict selectivities. Its 22 activation energies are 30 kJ/mol (51%) too low on average. No molecule tested an oxidation, fluoride's attack on Si, or any bond of Si or Ge but Si–O, and nothing tested HfO₂, ZrO₂, a low-k film or any III–V compound but AlN. For Si–N bonds, ωB97M-V's barriers are 38 kJ/mol (40%) too low on average against six etch rates of silicon nitride, and they wrongly make it faster than silica in dilute HF. Water's own path also runs in such a bath, so a barrier above water's doesn't mean that this etchant slows the step. In our own tests, three new searches in place of the one, with an earlier and less thorough way of following them up, moved 102 barriers by 4 kJ/mol (6%) on average, 13 of them by over 10, and by at most 26. Converging and vibrating the structures again in a triple-zeta basis on every atom moved 21 smaller cases' barriers by 1.2 kJ/mol (1.4%) on average, and by at most 4. The forces leave out the grid's response. Adding it, on a finer grid, moved 34 structures' free energies by 0.3 kJ/mol on average (0.4% of a typical barrier), and by at most 3.", "separate_reactants": {"about": "The zero of every level is the cluster alone at 1 mol/L, and the etchant together with its waters at 1 mol/L, each in the continuum. That leaves out the coming together of C₄H₁₂N⁺ and OH⁻ from a dilute bath, whose free energy is +6 kJ/mol by ωB97M-V at 1 mol/L, from three waters round each.", "cluster": {"centre": "Si2", "centre's_charge": 1.9, "centre's_neighbours": [{"atoms": "Si2–N5", "group": "N(Si)(Si), which leaves", "length_ang": 1.715, "bond_order": 0.74, "charge": -1.35, "hydrogen_bonds_accepted": 0}, {"atoms": "Si2–O1", "group": "OH", "length_ang": 1.641, "bond_order": 0.75, "charge": -0.9, "hydrogen_bonds_accepted": 0, "angle_from_the_leaving_atom": 103}, {"atoms": "Si2–O3", "group": "OH", "length_ang": 1.64, "bond_order": 0.75, "charge": -0.91, "hydrogen_bonds_accepted": 0, "angle_from_the_leaving_atom": 114}, {"atoms": "Si2–O4", "group": "OH", "length_ang": 1.64, "bond_order": 0.75, "charge": -0.91, "hydrogen_bonds_accepted": 0, "angle_from_the_leaving_atom": 114}], "highest_filled_eV": -9.952, "lowest_empty_eV": 0.668}, "etchant_with_its_waters": {"molecules": "C₄H₁₂N⁺ + OH⁻ + 3 H₂O", "highest_filled_eV": -9.823}}, "mechanism": "associative: the centre takes a new group, and the bond breaks afterwards", "lowest_path_found": [{"point": "the reactants' complex", "molecules": "Si₃H₈NO₃⁻ + C₄H₁₂N⁺ + 4 H₂O", "free_energy_at_25_C_kJ_per_mol": {"ωB97M-V": -20.9, "PBE0-D3(BJ)": -24.6, "r²SCAN-D4": -26.3, "LC-ωPBE-D3(BJ)": -16.9, "ωB97M-V in C-PCM": -36.0}, "energy_without_thermal_terms_by_ωB97M-V_kJ_per_mol": -93.2, "centre": "Si2", "centre's_charge": 1.82, "centre's_neighbours": [{"atoms": "Si2–N5", "group": "N(Si)(Si), which leaves", "length_ang": 1.754, "bond_order": 0.67, "charge": -1.35, "hydrogen_bonds_accepted": 0}, {"atoms": "Si2–O1", "group": "OH", "length_ang": 1.654, "bond_order": 0.73, "charge": -0.94, "hydrogen_bonds_accepted": 0, "angle_from_the_leaving_atom": 109}, {"atoms": "Si2–O3", "group": "O", "length_ang": 1.592, "bond_order": 0.92, "charge": -1.05, "hydrogen_bonds_accepted": 2, "angle_from_the_leaving_atom": 107}, {"atoms": "Si2–O4", "group": "OH", "length_ang": 1.655, "bond_order": 0.72, "charge": -0.94, "hydrogen_bonds_accepted": 0, "angle_from_the_leaving_atom": 109}]}, {"point": "saddle 1", "what": "Between the two ends of its descents, Si2–O8 forms.", "unstable_mode_per_cm": "175i", "that_mode_mostly_changes": ["Si2–O8"], "free_energy_at_25_C_kJ_per_mol": {"ωB97M-V": 33.3, "PBE0-D3(BJ)": 39.2, "r²SCAN-D4": 32.3, "LC-ωPBE-D3(BJ)": 41.6, "ωB97M-V in C-PCM": 24.0}, "energy_without_thermal_terms_by_ωB97M-V_kJ_per_mol": -46.9, "centre": "Si2", "centre's_charge": 1.82, "centre's_neighbours": [{"atoms": "Si2–N5", "group": "N(Si)(Si), which leaves", "length_ang": 1.768, "bond_order": 0.66, "charge": -1.33, "hydrogen_bonds_accepted": 0}, {"atoms": "Si2–O1", "group": "OH", "length_ang": 1.662, "bond_order": 0.72, "charge": -0.91, "hydrogen_bonds_accepted": 0, "angle_from_the_leaving_atom": 100}, {"atoms": "Si2–O3", "group": "OH", "length_ang": 1.659, "bond_order": 0.71, "charge": -0.9, "hydrogen_bonds_accepted": 0, "angle_from_the_leaving_atom": 98}, {"atoms": "Si2–O4", "group": "OH", "length_ang": 1.642, "bond_order": 0.75, "charge": -0.91, "hydrogen_bonds_accepted": 0, "angle_from_the_leaving_atom": 99}, {"atoms": "Si2–O8", "group": "OH", "length_ang": 2.383, "bond_order": 0.21, "charge": -0.9, "hydrogen_bonds_accepted": 2, "angle_from_the_leaving_atom": 177}]}, {"point": "intermediate 1", "what": "an adduct", "molecules": "Si₃H₁₀NO₄⁻ + C₄H₁₂N⁺ + 3 H₂O", "free_energy_at_25_C_kJ_per_mol": {"ωB97M-V": 0.0, "PBE0-D3(BJ)": 7.8, "r²SCAN-D4": 6.0, "LC-ωPBE-D3(BJ)": 4.4, "ωB97M-V in C-PCM": -3.2}, "energy_without_thermal_terms_by_ωB97M-V_kJ_per_mol": -87.1, "centre": "Si2", "centre's_charge": 1.82, "centre's_neighbours": [{"atoms": "Si2–N5", "group": "N(Si)(Si), which leaves", "length_ang": 1.773, "bond_order": 0.66, "charge": -1.33, "hydrogen_bonds_accepted": 0}, {"atoms": "Si2–O1", "group": "OH", "length_ang": 1.801, "bond_order": 0.52, "charge": -0.89, "hydrogen_bonds_accepted": 1, "angle_from_the_leaving_atom": 92}, {"atoms": "Si2–O3", "group": "OH", "length_ang": 1.694, "bond_order": 0.66, "charge": -0.88, "hydrogen_bonds_accepted": 1, "angle_from_the_leaving_atom": 117}, {"atoms": "Si2–O4", "group": "OH", "length_ang": 1.7, "bond_order": 0.69, "charge": -0.92, "hydrogen_bonds_accepted": 0, "angle_from_the_leaving_atom": 121}, {"atoms": "Si2–O16", "group": "OH", "length_ang": 1.777, "bond_order": 0.52, "charge": -0.87, "hydrogen_bonds_accepted": 1, "angle_from_the_leaving_atom": 90}]}, {"point": "saddle 2", "what": "Between the two ends of its descents, Si2–N5 breaks and H19 moves from O4 to N5.", "unstable_mode_per_cm": "195i", "that_mode_mostly_changes": ["Si2–N5"], "free_energy_at_25_C_kJ_per_mol": {"ωB97M-V": 40.8, "PBE0-D3(BJ)": 44.0, "r²SCAN-D4": 40.7, "LC-ωPBE-D3(BJ)": 50.8, "ωB97M-V in C-PCM": 39.8}, "energy_without_thermal_terms_by_ωB97M-V_kJ_per_mol": -41.7, "centre": "Si2", "centre's_charge": 1.86, "centre's_neighbours": [{"atoms": "Si2–N5", "group": "N(Si)(Si), which leaves", "length_ang": 2.371, "bond_order": 0.27, "charge": -1.37, "hydrogen_bonds_accepted": 0}, {"atoms": "Si2–O1", "group": "OH", "length_ang": 1.669, "bond_order": 0.69, "charge": -0.87, "hydrogen_bonds_accepted": 1, "angle_from_the_leaving_atom": 85}, {"atoms": "Si2–O3", "group": "OH", "length_ang": 1.677, "bond_order": 0.68, "charge": -0.95, "hydrogen_bonds_accepted": 0, "angle_from_the_leaving_atom": 174}, {"atoms": "Si2–O4", "group": "OH", "length_ang": 1.66, "bond_order": 0.74, "charge": -0.91, "hydrogen_bonds_accepted": 0, "angle_from_the_leaving_atom": 80}, {"atoms": "Si2–O8", "group": "OH", "length_ang": 1.671, "bond_order": 0.68, "charge": -0.86, "hydrogen_bonds_accepted": 1, "angle_from_the_leaving_atom": 85}], "other_changing_bonds": [{"atoms": "N5–H19", "length_ang": 2.106, "bond_order": 0}]}, {"point": "the products' complex", "molecules": "SiH₃O₄⁻ + C₄H₁₂N⁺ + Si₂H₇N + 3 H₂O", "free_energy_at_25_C_kJ_per_mol": {"ωB97M-V": -47.1, "PBE0-D3(BJ)": -47.0, "r²SCAN-D4": -50.9, "LC-ωPBE-D3(BJ)": -42.6, "ωB97M-V in C-PCM": -51.9}, "energy_without_thermal_terms_by_ωB97M-V_kJ_per_mol": -112.2, "centre": "Si2", "centre's_charge": 1.87, "centre's_neighbours": [{"atoms": "Si2–N5", "group": "NH(Si)(Si), which leaves", "length_ang": 3.864, "bond_order": 0, "charge": -1.21, "hydrogen_bonds_accepted": 0}, {"atoms": "Si2–O1", "group": "OH", "length_ang": 1.667, "bond_order": 0.7, "charge": -0.93, "hydrogen_bonds_accepted": 0}, {"atoms": "Si2–O3", "group": "O", "length_ang": 1.585, "bond_order": 0.94, "charge": -1.05, "hydrogen_bonds_accepted": 3}, {"atoms": "Si2–O4", "group": "OH", "length_ang": 1.666, "bond_order": 0.69, "charge": -0.92, "hydrogen_bonds_accepted": 0}, {"atoms": "Si2–O16", "group": "OH", "length_ang": 1.645, "bond_order": 0.73, "charge": -0.95, "hydrogen_bonds_accepted": 0}]}], "barrier": {"at_25_C_kJ_per_mol": {"ωB97M-V": 61.7, "PBE0-D3(BJ)": 68.6, "r²SCAN-D4": 67.0, "LC-ωPBE-D3(BJ)": 67.7, "ωB97M-V in C-PCM": 75.8}, "range_over_the_methods_kJ_per_mol": 14.1, "that_range_as_percent_of_ωB97M-V's_barrier": 23, "by_ωB97M-V_it_runs": "from the reactants' complex to saddle 2", "its_parts_by_ωB97M-V_kJ_per_mol": {"energy_in_a_vacuum": 150.8, "the_continuum": -99.4, "zero_point_energy": 3.2, "thermal_enthalpy": -3.0, "minus_T_times_entropy": 10.1}, "the_same_rise_by_the_structures'_B3LYP-D4_kJ_per_mol": 90.3}, "rates": [{"celsius": 25, "barrier_by_ωB97M-V_kJ_per_mol": 61.7, "log10_of_the_rate_per_second_with_1_mol_per_L_of_etchant_with_its_parts_together": {"ωB97M-V": 2.0, "PBE0-D3(BJ)": 0.8, "r²SCAN-D4": 1.1, "LC-ωPBE-D3(BJ)": 0.9, "ωB97M-V in C-PCM": -0.5}}, {"celsius": 80, "barrier_by_ωB97M-V_kJ_per_mol": 63.1, "log10_of_the_rate_per_second_with_1_mol_per_L_of_etchant_with_its_parts_together": {"ωB97M-V": 3.5, "PBE0-D3(BJ)": 2.5, "r²SCAN-D4": 2.8, "LC-ωPBE-D3(BJ)": 2.7, "ωB97M-V in C-PCM": 1.4}}], "net_reaction": {"about": "That bond's reaction with the neutral reagent, between separate molecules in the continuum with no explicit water, each at 1 mol/L but for water, which is pure. Against eight measured equilibria, ωB97M-V's net reactions are 28 kJ/mol (109%) too favourable for the four in which HF replaces a borate's OH, and 6 (47%) off on average for the rest.", "smiles": "O + O[Si](O)(O)N([SiH3])[SiH3] >> O[Si](O)(O)O + [SiH3]N[SiH3]", "free_energy_at_25_C_kJ_per_mol": {"ωB97M-V": -39.7, "PBE0-D3(BJ)": -37.3, "r²SCAN-D4": -43.1, "LC-ωPBE-D3(BJ)": -34.2, "CCSD(T)": -39.4, "ωB97M-V in C-PCM": -42.1}, "energy_without_thermal_terms_by_ωB97M-V_kJ_per_mol": -20.1}, "other_saddles_or_held_points": {"about": "These are the structures' own B3LYP-D4 energies, with no thermal terms, above the reactants' complex. None is on the paths above.", "list": [{"between": ["intermediate 1", "an adduct"], "is_a_saddle": true, "energy_kJ_per_mol": 96.5, "changing_bonds_ang": ["N–H 1.21", "O–H 1.34"]}, {"between": ["the products' complex", "an adduct"], "is_a_saddle": true, "energy_kJ_per_mol": 106.2, "changing_bonds_ang": ["Si–N 2.39"]}]}, "starts_in_the_search": 8616, "series": ["Si–N(SiH₃)₂, with NH₂ or OH on the centre, in which what changes is the number of OH groups on the centre", "Si(OH)₃ bound to N, in which what changes is the group that leaves", "Si(OH)₃ bound to SiH₃ through a bridge, in which what changes is the bridge", "Si(OH)₃–N(SiH₃)₂ with each etchant"], "structures_ang": {"the separate cluster": ["O 1.370 1.654 0.759", "Si 0.498 1.068 -0.501", "O 1.405 0.837 -1.848", "O -0.605 2.141 -1.068", "N -0.192 -0.372 0.126", "Si 0.093 -0.876 1.779", "Si -1.209 -1.384 -0.876", "H 1.863 2.482 0.658", "H 2.133 0.199 -1.802", "H -1.312 2.427 -0.471", "H 1.529 -1.132 2.041", "H -0.408 0.120 2.756", "H -0.659 -2.144 1.958", "H -0.630 -2.744 -1.007", "H -2.565 -1.513 -0.288", "H -1.310 -0.761 -2.216"], "the reactants' complex": ["O 2.005 -1.029 -0.517", "Si 0.389 -1.275 -0.771", "O -0.548 -0.886 0.456", "O 0.148 -0.384 -2.144", "N 0.103 -2.969 -1.124", "Si 0.916 -3.808 -2.403", "Si -1.067 -3.794 -0.144", "O -2.895 0.125 0.042", "C 1.753 2.583 0.180", "N 0.376 3.068 0.519", "C -0.526 2.880 -0.665", "C 0.430 4.520 0.881", "C -0.156 2.278 1.679", "O 0.243 -1.284 2.889", "O 2.776 -1.757 2.020", "O -2.524 0.041 -2.646", "H 2.343 -1.319 0.365", "H -3.541 -0.519 0.366", "H -0.796 -0.263 -2.407", "H -0.037 -4.318 -3.426", "H 1.676 -4.983 -1.897", "H 1.867 -2.887 -3.070", "H -2.431 -3.216 -0.248", "H -0.693 -3.855 1.291", "H -1.137 -5.195 -0.647", "H -1.985 -0.286 0.236", "H 1.700 1.514 -0.054", "H 2.403 2.750 1.047", "H 2.119 3.147 -0.686", "H -1.533 3.213 -0.390", "H -0.533 1.818 -0.931", "H -0.137 3.479 -1.496", "H 0.834 5.078 0.027", "H -0.586 4.860 1.112", "H 1.081 4.637 1.756", "H 0.522 2.411 2.529", "H -1.155 2.657 1.924", "H -0.208 1.225 1.381", "H -0.187 -2.095 3.197", "H -0.103 -1.141 1.943", "H 1.879 -1.644 2.434", "H 2.973 -2.702 2.096", "H -2.978 -0.732 -3.014", "H -2.780 0.060 -1.686"], "saddle 1": ["O 1.691 -3.084 -0.937", "Si 1.108 -1.659 -0.311", "O 0.824 -1.595 1.322", "O 0.176 -0.759 -1.319", "N 2.579 -0.680 -0.329", "Si 3.127 -0.034 -1.840", "Si 3.421 -0.341 1.145", "O -0.847 -3.014 -0.165", "C 0.623 2.502 0.247", "N -0.721 2.471 0.912", "C -0.685 1.514 2.066", "C -1.755 2.022 -0.076", "C -1.065 3.842 1.410", "O -2.801 -1.475 0.581", "O -2.485 -1.056 -2.174", "O -1.746 -3.712 -2.491", "H 0.973 -3.726 -1.044", "H 0.032 -2.092 1.574", "H -0.741 -1.001 -1.570", "H 2.762 -0.934 -2.961", "H 4.605 0.116 -1.826", "H 2.560 1.310 -2.141", "H 4.686 0.361 0.800", "H 3.776 -1.574 1.893", "H 2.673 0.550 2.069", "H -0.726 -3.781 0.414", "H 0.862 1.493 -0.101", "H 1.366 2.838 0.980", "H 0.576 3.198 -0.598", "H -1.678 1.497 2.532", "H 0.068 1.861 2.782", "H -0.419 0.521 1.688", "H -1.484 1.022 -0.430", "H -2.729 2.001 0.425", "H -1.769 2.733 -0.911", "H -1.091 4.527 0.554", "H -2.048 3.799 1.895", "H -0.298 4.155 2.127", "H -2.401 -0.720 1.036", "H -2.022 -2.097 0.362", "H -2.376 -2.001 -2.430", "H -2.781 -1.103 -1.237", "H -1.386 -3.516 -1.554", "H -2.436 -4.380 -2.369"], "intermediate 1": ["O -3.064 0.262 -1.131", "Si -2.371 -0.512 0.340", "O -1.537 0.927 0.658", "O -3.919 -0.813 0.974", "N -1.534 -1.740 -0.627", "Si -1.285 -1.479 -2.321", "Si -0.965 -3.163 0.188", "O -0.747 1.860 3.116", "C 1.664 1.648 -1.348", "N 2.411 0.861 -0.313", "C 1.807 -0.505 -0.194", "C 2.319 1.562 1.009", "C 3.848 0.741 -0.718", "O 0.478 -0.710 3.293", "O -2.027 2.611 -1.782", "O -1.694 -1.215 1.825", "H -3.780 -0.211 -1.576", "H -1.603 1.608 -0.033", "H -4.645 -0.468 0.437", "H -2.504 -1.646 -3.158", "H -0.310 -2.496 -2.804", "H -0.686 -0.158 -2.628", "H -0.622 -4.158 -0.873", "H -1.994 -3.827 1.027", "H 0.278 -2.995 0.981", "H -1.088 1.593 2.229", "H 2.112 2.647 -1.415", "H 0.614 1.716 -1.043", "H 1.746 1.126 -2.308", "H 0.756 -0.397 0.093", "H 2.357 -1.063 0.571", "H 1.887 -1.008 -1.165", "H 1.263 1.645 1.286", "H 2.770 2.556 0.908", "H 2.862 0.969 1.754", "H 4.273 1.749 -0.800", "H 3.895 0.226 -1.685", "H 4.378 0.164 0.049", "H 1.263 -0.728 2.726", "H -2.485 1.732 -1.715", "H -0.216 1.077 3.367", "H -1.248 2.443 -2.333", "H -0.285 -0.926 2.687", "H -2.371 -1.503 2.452"], "saddle 2": ["O -0.787 -0.327 2.054", "Si -1.845 0.782 1.393", "O -1.485 2.079 2.394", "O -3.454 0.769 1.799", "N -2.588 -1.029 0.056", "Si -3.183 -0.694 -1.493", "Si -2.624 -2.565 0.769", "O -1.333 1.452 -0.050", "C 1.497 0.192 -2.415", "N 1.893 -0.754 -1.322", "C 0.818 -1.780 -1.130", "C 2.090 0.007 -0.045", "C 3.173 -1.437 -1.698", "O 0.698 3.270 -0.378", "O 1.509 0.526 3.415", "O 1.195 3.087 2.290", "H -0.604 -1.122 1.533", "H -0.561 2.398 2.390", "H -3.890 0.053 1.308", "H -2.165 0.030 -2.325", "H -4.378 0.208 -1.508", "H -3.565 -1.907 -2.276", "H -1.261 -3.019 1.199", "H -3.146 -3.636 -0.132", "H -3.446 -2.630 2.017", "H -0.040 2.618 -0.302", "H 2.291 0.939 -2.533", "H 0.556 0.678 -2.135", "H 1.368 -0.380 -3.341", "H 1.129 -2.463 -0.332", "H 0.685 -2.326 -2.071", "H -0.112 -1.272 -0.850", "H 2.878 0.752 -0.201", "H 1.148 0.498 0.214", "H 2.379 -0.700 0.740", "H 3.451 -2.124 -0.890", "H 3.949 -0.674 -1.835", "H 3.012 -1.990 -2.631", "H 1.363 2.829 -0.927", "H -1.298 0.861 -0.817", "H 0.706 0.157 2.987", "H 1.528 1.445 3.079", "H 1.137 3.233 1.312", "H 1.312 3.963 2.687"], "the products' complex": ["O 2.979 1.837 -2.357", "Si 1.614 1.135 -1.707", "O 1.730 1.192 -0.127", "O 1.505 -0.398 -2.348", "N 1.727 -1.237 1.342", "Si 1.067 -1.137 2.925", "Si 2.441 -2.563 0.516", "O 4.068 1.464 1.091", "C -1.817 0.191 0.627", "N -2.346 -0.806 -0.358", "C -3.646 -1.360 0.138", "C -1.354 -1.919 -0.519", "C -2.558 -0.136 -1.682", "O 0.424 2.839 1.404", "O -1.205 3.451 -0.676", "O 0.273 1.856 -2.331", "H 3.042 1.856 -3.323", "H 1.655 -0.362 0.781", "H 2.317 -0.924 -2.350", "H 1.976 -1.764 3.922", "H 0.867 0.294 3.265", "H -0.250 -1.822 3.068", "H 3.017 -3.504 1.512", "H 1.486 -3.343 -0.320", "H 3.515 -2.077 -0.390", "H 3.200 1.382 0.599", "H -1.723 -0.303 1.601", "H -0.840 0.542 0.281", "H -2.523 1.026 0.692", "H -3.469 -1.856 1.100", "H -4.024 -2.078 -0.599", "H -4.353 -0.530 0.261", "H -1.187 -2.381 0.461", "H -0.420 -1.497 -0.904", "H -1.764 -2.651 -1.224", "H -1.601 0.278 -2.019", "H -3.294 0.666 -1.551", "H -2.929 -0.883 -2.394", "H 0.939 2.182 0.831", "H -0.711 3.266 0.166", "H 4.453 2.295 0.777", "H -2.069 3.029 -0.558", "H 0.047 2.308 2.120", "H -0.261 2.443 -1.740"]}, "run_times": ["search by a learned potential (OrbMol-v2) plus a model of solvation (44 atoms): 1,663 s on 32 vCPUs (Intel Xeon).", "convergence of saddles, with the descents to their ends, by B3LYP-D4 in C-PCM water, in PySCF, 4 runs (44 atoms): 1,805 to 3,022 s each on 16 vCPUs (AMD EPYC, Intel Xeon).", "relaxation of the lowest candidates by B3LYP-D4 in C-PCM water, in PySCF, 3 runs (44 atoms): 1,363 to 1,688 s each on 16 vCPUs (AMD EPYC, Intel Xeon).", "vibrations by B3LYP-D4 in C-PCM water, in PySCF, 10 runs (44 atoms): 1,027 to 1,849 s each on 32 vCPUs (AMD EPYC, Intel Xeon).", "def2-TZVPD single points in PySCF, in four functionals in SMD water, and in ωB97M-V also in C-PCM and a vacuum, 7 runs (44 atoms): 828 to 1,266 s each on 16 vCPUs (AMD EPYC, Intel Xeon).", "search by a learned potential (OrbMol-v2) plus a model of solvation, 2 runs (16 to 28 atoms): 198 to 2,044 s each on 16 vCPUs (AMD EPYC).", "relaxation of the lowest candidates by B3LYP-D4 in C-PCM water, in PySCF, 4 runs (3 to 16 atoms): 17 to 279 s each on 4 vCPUs (AMD EPYC, Intel Xeon).", "vibrations by B3LYP-D4 in C-PCM water, in PySCF, 2 runs (16 to 28 atoms): 222 to 659 s each on 16 vCPUs (AMD EPYC, Intel Xeon).", "relaxation of the lowest candidates by B3LYP-D4 in C-PCM water, in PySCF (28 atoms): 419 s on 8 vCPUs (AMD EPYC).", "search by a learned potential (OrbMol-v2) plus a model of solvation, 3 runs (3 to 10 atoms): 10 to 208 s each on 4 vCPUs (AMD EPYC).", "vibrations by B3LYP-D4 in C-PCM water, in PySCF, 3 runs (3 to 10 atoms): 7 to 86 s each on 4 vCPUs (AMD EPYC).", "def2-TZVPD single points in PySCF, in four functionals in SMD water, and in ωB97M-V also in C-PCM and a vacuum, 5 runs (3 to 28 atoms): 18 to 758 s each on 4 vCPUs (AMD EPYC, Intel Xeon)."]}